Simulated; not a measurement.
{"formula": "SrPdAuAl2", "space_group": "P4/nmm", "property": "relaxed structure and formation energy", "method": {"name": "r²SCAN", "program": "our DFT code", "known_error": "On alloys and other crystals with few anions or none in our tests, it missed measured formation enthalpies by 0.05 eV per atom and volumes by 1.5% on average. Its competing phases and elements may have used any of our builds. Put on one zero, their energies agreed within 0.13 meV per atom in nine of ten, but about one magnetic run in fifty ended in another state."}, "notes": ["A learned potential took the relaxation's first steps, and DFT finished it. No distortion of lower symmetry was looked for, except any that an order of spins or orbitals brings, so the crystal may be unstable against one.", "The values with spin–orbit coupling rest on a further run, with no atom moved. All the others leave it out. In our tests on six compounds, our DFT code and VASP differed by 0.01 eV per atom on average in the coupling's effect on the formation energy.", "The hull is built from a list of measured and predicted phases of these elements, in the same method. Most of those were relaxed by a learned potential and then loosely by DFT, which in a few left the potential's cell as it was.", "In our tests the cohesive energies of 22 transition metals missed by 0.4 eV per atom on average, and a compound carries its elements' errors in proportion.", "The states at the Fermi level are averaged over about 0.1 eV.", "A label such as Al1 counts that element's sites, in the structure's order.", "Our list of phases has no other structure of this formula, so none was compared."], "structure": {"origin_choice": 2, "cell": {"a": 4.478, "c": 10.274}, "sites": [["Sr", "2c", 0.25, 0.25, 0.2429], ["Pd", "2a", 0.75, 0.25, 0], ["Au", "2c", 0.25, 0.25, 0.6344], ["Al", "2b", 0.75, 0.25, 0.5], ["Al", "2c", 0.25, 0.25, 0.8887]], "relaxed_in": "r²SCAN", "before_relaxation": {"source": "a calculated one from the Open Quantum Materials Database", "space_group": "P4/nmm", "origin_choice": 2, "cell": {"a": 4.493, "c": 10.386}, "sites": [["Sr", "2c", 0.25, 0.25, 0.2435], ["Pd", "2a", 0.75, 0.25, 0], ["Au", "2c", 0.25, 0.25, 0.6353], ["Al", "2b", 0.75, 0.25, 0.5], ["Al", "2c", 0.25, 0.25, 0.888]]}}, "values": {"formation_energy_eV_per_atom": -0.756, "energy_above_hull_meV_per_atom": 24, "cohesive_energy_eV_per_atom": 4.06, "band_gap_eV": 0.0, "states_at_fermi_level_per_eV_per_atom": 0.41, "unenhanced_sommerfeld_coefficient_mJ_per_K2_per_mol_of_atoms": 0.96, "density_g_per_cm3": 7.17, "volume_Å3_per_atom": 20.6, "magnetic_order": "none", "formation_energy_with_spin_orbit_eV_per_atom": -0.773, "band_gap_with_spin_orbit_eV": 0.0, "states_at_fermi_level_with_spin_orbit_per_eV_per_atom": 0.4, "dimensions_of_bonding": 3, "is_polar": false, "nearest_neighbours_Å": {"Pd–Al": 2.51, "Au–Al": 2.61, "Sr–Pd": 3.35}, "neighbours": {"Sr": "4 Pd at 3.35 Å, 4 Au at 3.41 Å and 9 Al (4 at 3.44, 4 at 3.46 and 1 at 3.64 Å)", "Pd": "4 Al at 2.51 Å, 4 Pd at 3.17 Å and 4 Sr at 3.35 Å", "Au": "5 Al (1 at 2.61 and 4 at 2.63 Å) and 4 Sr at 3.41 Å", "Al1": "4 Au at 2.63 Å, 4 Al at 3.17 Å and 4 Sr at 3.46 Å [distorted cuboctahedron]", "Al2": "4 Pd at 2.51 Å, 1 Au at 2.61 Å and 5 Sr (4 at 3.44 and 1 at 3.64 Å)"}, "lowest_mixture_of_other_formulas": [{"formula": "SrAuAl", "space_group": "P2_13", "share_of_atoms": 0.6, "formation_energy_eV_per_atom": -0.682, "structure_is_from": "Alexandria"}, {"formula": "PdAl", "space_group": "P2_13", "share_of_atoms": 0.4, "formation_energy_eV_per_atom": -0.926, "structure_is_from": "the Materials Project"}], "energy_above_that_mixture_meV_per_atom": 24}, "notes_on_the_results": {"notes": ["The formation energy is relative to fcc Sr (ferromagnetic in r²SCAN, unlike the real metal; the moments lower that metal by about 8 meV per Sr atom), fcc Pd (ferromagnetic in r²SCAN, unlike the real metal; the moments lower that metal by about 10 meV per Pd atom), fcc Au and fcc Al.", "No lower state came from starting with parallel spins."]}, "run_times": {"relaxation_and_ground_state": ["The learned potential PET-MAD, first guess at the structure, which DFT may not use (10 atoms): 12 s on 4 vCPUs (AMD EPYC).", "Our DFT code, r²SCAN single point, 5 runs (10 atoms): from 9 s (192 k-points, light settings) to 16 s (432 k-points) on 4 vCPUs (AMD EPYC), summing to 66 s.", "Our DFT code, r²SCAN relaxation, 2 runs (10 atoms, 5 steps): 8 s (196 k-points) and 12 s (432 k-points) on 16 vCPUs (AMD EPYC).", "Our DFT code, r²SCAN single point with band energies (10 atoms, 256 k-points, bands at 121 k-points): 9 s on 16 vCPUs (AMD EPYC).", "Our DFT code, r²SCAN single point with density of states (10 atoms, 147 k-points, 1,176-point k-mesh for the density of states): 8 s on 16 vCPUs (AMD EPYC).", "Our DFT code, r²SCAN+SOC single point with density of states (10 atoms, 147 k-points, 1,176-point k-mesh for the density of states): 21 s on 16 vCPUs (AMD EPYC).", "Together these used 21 vCPU-minutes."]}}